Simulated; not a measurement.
{"formula": "Pd2CuSn", "space_group": "Pmma", "property": "relaxed structure and formation energy", "method": {"name": "r²SCAN", "program": "dft", "known_error": "On alloys and other crystals with few anions or none in our tests, it missed measured formation enthalpies by 0.05 eV per atom and volumes by 1.5% on average. Its competing phases and elements may have used one too. Put on one zero, their energies agreed within 0.13 meV per atom in nine of ten, but about one magnetic run in fifty ended in another state."}, "notes": ["A learned potential took the relaxation's first steps, and DFT finished it. No distortion of lower symmetry was looked for, except any that an order of spins or orbitals brings, so the crystal may be unstable against one.", "The values with spin–orbit coupling rest on a further run, with no atom moved. All the others leave it out.", "The hull is built from a list of measured and predicted phases of these elements, in the same method. Most of those were relaxed by a learned potential and then loosely by DFT, which in a few left the potential's cell as it was.", "In our tests the cohesive energies of 22 transition metals missed by 0.4 eV per atom on average, and a compound carries its elements' errors in proportion.", "The states at the Fermi level are averaged over about 0.1 eV.", "A label such as Pd1 counts that element's sites, in the structure's order.", "r²SCAN puts grey tin, the reference for Sn, about 0.1 eV per atom too far below white tin, the metal (against the real difference in Mehl et al., arXiv:2010.07168). So a metal's formation energy can be about 0.1 eV too high for each Sn atom, as our fit to measured intermetallics also finds, with a wide scatter. That changes its energy above the hull only where elemental Sn is a competing phase."], "structure": {"cell": {"a": 7.859, "b": 3.924, "c": 7.983}, "sites": [["Pd", "2e", 0.25, 0, 0.0026], ["Pd", "2f", 0.25, 0.5, 0.261], ["Pd", "4i", 0.0134, 0, 0.7383], ["Cu", "2e", 0.25, 0, 0.4953], ["Cu", "2f", 0.25, 0.5, 0.7466], ["Sn", "2b", 0, 0.5, 0], ["Sn", "2d", 0, 0.5, 0.5]], "relaxed_in": "r²SCAN", "before_relaxation": {"source": "a calculated one from the Materials Cloud three-dimensional crystals database, as copied in the data set Massive Atomic Diversity", "space_group": "Pmma", "cell": {"a": 7.772, "b": 3.921, "c": 7.915}, "sites": [["Pd", "2e", 0.25, 0, 0.0032], ["Pd", "2f", 0.25, 0.5, 0.2593], ["Pd", "4i", 0.0129, 0, 0.7384], ["Cu", "2e", 0.25, 0, 0.494], ["Cu", "2f", 0.25, 0.5, 0.7478], ["Sn", "2b", 0, 0.5, 0], ["Sn", "2d", 0, 0.5, 0.5]]}}, "values": {"formation_energy_eV_per_atom": -0.323, "energy_above_hull_meV_per_atom": 73, "cohesive_energy_eV_per_atom": 4.16, "band_gap_eV": 0.0, "states_at_fermi_level_per_eV_per_atom": 0.56, "unenhanced_sommerfeld_coefficient_mJ_per_K2_per_mol_of_atoms": 1.32, "density_g_per_cm3": 10.66, "volume_Å3_per_atom": 15.39, "magnetic_order": "none", "formation_energy_with_spin_orbit_eV_per_atom": -0.319, "band_gap_with_spin_orbit_eV": 0.0, "states_at_fermi_level_with_spin_orbit_per_eV_per_atom": 0.56, "dimensions_of_bonding": 3, "is_polar": false, "nearest_neighbours_Å": {"Pd–Cu": 2.69, "Pd–Sn": 2.73}, "neighbours": {"Pd1 and Pd2": "4 Sn at 2.74 to 2.86 Å, 6 Pd at 2.81 to 2.93 Å and 2 Cu at 2.71 to 2.83 Å [cuboctahedron]", "Pd3": "4 Cu (1 at 2.69, 2 at 2.70 and 1 at 2.79 Å), 4 Sn (2 at 2.73 and 2 at 2.87 Å) and 4 Pd (1 at 2.81, 2 at 2.85 and 1 at 2.93 Å) [cuboctahedron]", "Cu1 and Cu2": "6 Pd at 2.69 to 2.83 Å, 4 Sn at 2.78 to 2.82 Å and 2 Cu at 2.81 Å [cuboctahedron]", "Sn1": "10 Pd (4 at 2.78, 2 at 2.86 and 4 at 2.87 Å) and 2 Cu at 2.82 Å [cuboctahedron]", "Sn2": "6 Pd (4 at 2.73 and 2 at 2.74 Å) and 6 Cu at 2.78 Å [cuboctahedron]"}, "shortest_distances_of_other_pairs_Å": {"Sn–Sn": 3.92}, "lowest_mixture_of_other_formulas": [{"formula": "Pd2Sn", "space_group": "Pnma", "share_of_atoms": 0.75, "formation_energy_eV_per_atom": -0.528, "structure_is_from": "the Materials Project"}, {"formula": "Cu", "share_of_atoms": 0.25}], "energy_above_that_mixture_meV_per_atom": 73}, "measured": ["Measured on Pd2SnCu (cabriite, Pmmm): density 11.1 g/cm³.", "Measured on Pd2SnCu (cabriite, Pmmm): density 10.7 g/cm³ (calculated from measured cell, X-ray).", "Measured on Pd2SnCu (cabriite): density 10.7 g/cm³."], "notes_on_the_results": {"notes": ["The formation energy is relative to fcc Pd (ferromagnetic in r²SCAN, unlike the real metal; the moments lower it by about 10 meV per atom), fcc Cu and grey Sn.", "Another structure of this formula, one from Alexandria in space group Pmmn, lies 63 meV per atom below the crystal. That structure has a formation energy of −0.386 eV per atom and 15.3 Å³ per atom, and is listed with 8 atoms in its primitive cell. On its own mesh of k-points, that structure's gap is zero in r²SCAN.", "No lower state came from starting with parallel spins."]}, "run_times": {"relaxation_and_ground_state": ["r²SCAN single point, 2 runs (16 atoms): 28 s (32 k-points, spin-polarised) and 30 s (160 k-points, light settings) on 4 vCPUs (AMD EPYC).", "r²SCAN single point, 3 runs (16 atoms): from 13 s to 14 s (both of those: 160 k-points, spin-polarised, light settings) on 16 vCPUs (AMD EPYC), summing to 41 s.", "r²SCAN relaxation, 2 runs (16 atoms, 6 steps): 18 s (160 k-points) and 32 s (350 k-points) on 16 vCPUs (AMD EPYC).", "r²SCAN single point with band energies (16 atoms, 192 k-points, bands at 190 k-points): 22 s on 16 vCPUs (AMD EPYC).", "r²SCAN single point with density of states (16 atoms, 72 k-points, 576-point k-mesh for the density of states): 15 s on 16 vCPUs (AMD EPYC).", "r²SCAN+SOC single point with density of states (16 atoms, 72 k-points, 576-point k-mesh for the density of states): 70 s on 16 vCPUs (AMD EPYC).", "Together these used 57 vCPU-minutes."]}}